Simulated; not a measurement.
{"formula": "Y6ZnTe5", "space_group": "C2/m", "property": "relaxed structure and formation energy", "method": {"name": "r²SCAN+rVV10", "program": "dft"}, "notes": ["A learned potential took the relaxation's first steps, and DFT finished it. No distortion of lower symmetry was looked for, except any that an order of spins or orbitals brings, so the crystal may be unstable against one.", "The values with spin–orbit coupling rest on a further run, with no atom moved. All the others leave it out.", "The hull is built from a list of measured and predicted phases of these elements, in the same method. Most of those were relaxed by a learned potential and then loosely by DFT, which in a few left the potential's cell as it was.", "In our tests the cohesive energies of 22 transition metals missed by 0.4 eV per atom on average, and a compound carries its elements' errors in proportion.", "The states at the Fermi level are averaged over about 0.1 eV.", "A label such as Y1 counts that element's sites, in the structure's order.", "The formation energy is relative to hcp Y (ferromagnetic in r²SCAN+rVV10, unlike the real metal; the moments lower that metal by about 40 meV per Y atom), hcp Zn and trigonal Te.", "Our list of phases has no other structure of this formula, so none was compared."], "structure": {"cell": {"a": 7.503, "b": 12.961, "c": 7.482, "beta": 109.44}, "sites": [["Y", "4i", 0.2263, 0, 0.7609], ["Y", "8j", 0.2302, 0.1539, 0.2313], ["Zn", "2a", 0, 0, 0], ["Te", "2d", 0, 0.5, 0.5], ["Te", "4g", 0, 0.3356, 0], ["Te", "4h", 0, 0.1769, 0.5]], "relaxed_in": "r²SCAN+rVV10", "before_relaxation": {"source": "a calculated one from the Alexandria database", "space_group": "C2/m", "cell": {"a": 7.552, "b": 13.042, "c": 7.514, "beta": 109.42}, "sites": [["Y", "4i", 0.2266, 0, 0.7593], ["Y", "8j", 0.2306, 0.1546, 0.2318], ["Zn", "2a", 0, 0, 0], ["Te", "2d", 0, 0.5, 0.5], ["Te", "4g", 0, 0.336, 0], ["Te", "4h", 0, 0.1773, 0.5]]}}, "values": {"formation_energy_eV_per_atom": -1.412, "energy_above_hull_meV_per_atom": 0, "cohesive_energy_eV_per_atom": 4.77, "band_gap_eV": 0.0, "states_at_fermi_level_per_eV_per_atom": 0.36, "unenhanced_sommerfeld_coefficient_mJ_per_K2_per_mol_of_atoms": 0.86, "density_g_per_cm3": 5.99, "volume_Å3_per_atom": 28.59, "magnetic_order": "none", "formation_energy_with_spin_orbit_eV_per_atom": -1.405, "band_gap_with_spin_orbit_eV": 0.0, "states_at_fermi_level_with_spin_orbit_per_eV_per_atom": 0.36, "dimensions_of_bonding": 3, "is_polar": false, "nearest_neighbours_Å": {"Y–Zn": 2.82, "Y–Te": 3.07}, "neighbours": {"Y1": "1 Zn at 2.85 Å and 5 Te (2 at 3.08, 2 at 3.12 and 1 at 3.27 Å)", "Y2": "1 Zn at 2.82 Å and 5 Te (3 at 3.07, 1 at 3.09 and 1 at 3.20 Å)", "Zn": "6 Y (4 at 2.82 and 2 at 2.85 Å) [octahedron]", "Te1": "6 Y (4 at 3.07 and 2 at 3.27 Å)", "Te2": "6 Y (2 at 3.07, 2 at 3.08 and 2 at 3.09 Å)", "Te3": "6 Y (2 at 3.07, 2 at 3.12 and 2 at 3.20 Å)"}, "shortest_distances_of_other_pairs_Å": {"Y–Y": 3.98}, "lowest_mixture_of_other_formulas": [{"formula": "Y5ZnTe4", "space_group": "I4/m", "share_of_atoms": 0.833, "formation_energy_eV_per_atom": -1.354, "structure_is_from": "Alexandria"}, {"formula": "YTe", "space_group": "P6_3/mmc", "share_of_atoms": 0.167, "formation_energy_eV_per_atom": -1.578, "structure_is_by_analogy": true}], "energy_above_that_mixture_meV_per_atom": -21}, "notes_on_the_results": {"notes": ["Through its 5 Te, each Y shares edges with 8 Y, and corners with 9 Y (Y–Te–Y 80 to 180°). That count leaves out Zn.", "The YTe in the mixture lies 35 meV per atom below a measured form, which is in space group Fm-3m (COD 9008769).", "The relaxed crystal is itself among the listed phases, one from Alexandria.", "No lower state came from starting with parallel spins."], "on_the_method": {"known_error": "On compounds with a large volume per atom in our tests, it missed measured formation enthalpies by 0.06 eV per atom and volumes by 1.7% on average. Its competing phases and elements may have used any of our builds. Put on one zero, their energies agreed within 0.13 meV per atom in nine of ten, but about one magnetic run in fifty ended in another state."}}, "run_times": {"relaxation_and_ground_state": ["The learned potential PET-MAD, first guess at the structure, which DFT may not use (12 atoms): 14 s on 4 vCPUs (AMD EPYC).", "r²SCAN+rVV10 single point (12 atoms, 3×3×3 k-mesh, spin-polarised): 27 s on 4 vCPUs (AMD EPYC).", "r²SCAN+rVV10 single point, 4 runs (12 atoms): from 9 s (96 k-points, light settings) to 16 s (288 k-points) on 16 vCPUs (AMD EPYC), summing to 48 s.", "r²SCAN+rVV10 relaxation (12 atoms, 5×5×5 k-mesh, 5 steps): 19 s on 16 vCPUs (AMD EPYC).", "r²SCAN+rVV10 single point with band energies (12 atoms, 135 k-points, bands at 211 k-points): 24 s on 16 vCPUs (AMD EPYC).", "r²SCAN+rVV10 single point with density of states (12 atoms, 4×4×4 k-mesh, 8×8×8 k-mesh for the density of states): 14 s on 16 vCPUs (AMD EPYC).", "r²SCAN+rVV10+SOC single point with density of states (12 atoms, 4×4×4 k-mesh, 8×8×8 k-mesh for the density of states): 51 s on 16 vCPUs (AMD EPYC).", "Together these used 44 vCPU-minutes."]}}